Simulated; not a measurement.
{"material": "amorphous SiO₂/largely crystalline HfO₂ with an oxide layer of Ce", "family": "dipole layers between amorphous silica and largely crystalline hafnia", "design": {"dopant": "Ce", "codopant": null, "share": 50}, "added_cations_1e14_per_cm2": {"Ce": 7.26}, "method": "Learned potentials made this structure. NEP89 quenched the two films, and PET-MAD relaxed them, and then, with every mass set to 25 u, melted the middle of the stack at 5000 K, held it at 3200 K for 4.5 ps, cooled it to 1400 K in 9 ps and then to 100 K, and relaxed it. r²SCAN at 500 eV (PAW, Γ point, dipole correction) then relaxed it for up to 12 steps, towards 0.12 eV/Å. Atoms tagged 0 stayed where the potentials put them, and those tagged 2 moved as one body. The undoped stacks' and crystalline oxides' values were calculated beforehand in the DFT code, with the same PAW files. A threshold shift is the vacuum step of a blank, which is the same stack with a layer of HfO₂, less this stack's.", "check_against_measurements": "This method missed its check: for six elements, differences between mean shifts were 0.32 V off, where 0.25 was allowed and predicting no change gives 0.44. That supports a large change's direction, and not its size. The other quantities are unchecked. No measured shift was compared for Ce.", "limits": "There is no silicon channel, gate metal or fixed charge, and the layer was put at the interface by hand. The potentials have no explicit long-range electrostatics. PET-MAD's energies favour large dipoles more than r²SCAN's do, so it probably exaggerates differences between layers. The slab's free faces can set its gap. The melt's height is fixed by an assumed volume for each oxide, which the added thickness mostly repeats.", "note": "This is one small glass. Its step scatters from glass to glass by 0.6 to 1.2 V, depending on the layer, so only the mean of many is a prediction. A state's shares are as the DFT code divides it among the atoms, and another division would give other shares.", "zero_of_the_shifts": "The blank only adds HfO₂ to HfO₂, which should shift nothing, yet its vacuum step lies 0.26 ± 0.05 V from that of the stack with no layer, for an unknown cause. So the zero of these shifts is unsure by about that much, and those from the blank were mostly more negative than the measured ones.", "threshold_shift_of_all_cells_V": {"mean": -0.481, "standard_error": 0.057, "cells": 124, "mean_from_the_stack_with_no_layer": -0.22}, "r2SCAN": {"vacuum_step_hafnia_less_silica_eV": -1.712, "slab_gap_eV": 1.562, "highest_filled_state_shares": {"Si": 0.03, "O": 0.89, "Hf": 0.01, "Ce": 0.08}, "lowest_empty_state_shares": {"Si": 0.0, "O": 0.04, "Hf": 0.0, "Ce": 0.96}, "threshold_shift_V": 0.445, "largest_force_left_eV_per_angstrom": 0.049, "dopants": {"Ce": {"effective_coordination_number": 5.46, "oxygen_bond_angstrom": 2.239, "share_of_its_oxygens_on_Si": 0.34, "share_of_its_oxygens_on_Hf": 0.68}}, "Si_O_Si_bridges": 40, "oxygens_on_one_Si": 16, "O_O_bonds": 0}, "structure_from_the_learned_potentials": {"cell_angstrom": [10.5, 10.5, 30.0], "elements": "Si O Si O O O O O O Si O O Si O O O Si O O O Si O O O Si O O O O O Si O Si Si Si Si Si Si O O O O O Si Si O O O Si O O Si O Si Si O O Si O Si O O O O Si O O O O O Si O O O O Hf O O O O Hf O O Hf O Hf Hf O O O O O Hf O Hf O Hf O Hf Hf Hf O Hf O Hf O Hf O Hf O O Hf O O Hf O Hf O O O O O O Hf Hf Hf Hf O O O O Hf O O O O O O O O O Hf O O Ce Ce Ce O O O Ce O O Ce O O Ce Ce O O Ce O O O O O O O", "tags": "110101100111101110000000111110101111000111001001001010011001101110010001122221121222121211112112111212122211222112112211121112211222222211112212111111111111111111111111", "positions_angstrom": [[0.606, 2.3, 15.872], [0.695, 6.578, 16.959], [9.562, 9.841, 6.727], [0.85, 3.968, 12.442], [8.583, 8.67, 6.119], [2.592, 6.732, 18.773], [7.755, 9.773, 10.363], [3.155, 3.699, 8.282], [9.185, 4.072, 6.022], [6.003, 5.207, 13.678], [2.342, 10.294, 10.453], [10.348, 6.564, 12.843], [7.831, 8.222, 9.934], [2.905, 9.26, 8.014], [2.348, 7.754, 10.172], [5.491, 3.263, 10.043], [3.043, 9.121, 9.598], [1.441, 1.63, 7.718], [7.373, 2.01, 6.201], [2.531, 6.176, 7.732], [7.741, 3.559, 6.653], [5.068, 5.57, 8.012], [2.299, 7.861, 5.791], [6.284, 1.317, 8.473], [9.818, 7.959, 12.05], [1.339, 2.922, 10.032], [9.248, 7.614, 10.528], [5.338, 4.7, 12.277], [4.641, 9.035, 9.874], [8.574, 0.166, 7.744], [5.4, 8.394, 11.161], [7.752, 3.458, 8.309], [3.083, 6.68, 11.127], [6.848, 2.57, 9.382], [4.937, 3.279, 11.572], [1.676, 10.21, 11.959], [7.122, 0.737, 7.216], [2.515, 6.272, 6.114], [0.587, 4.054, 7.737], [0.382, 9.204, 11.943], [5.465, 2.081, 12.523], [3.536, 5.485, 10.149], [2.121, 0.061, 5.813], [1.067, 1.28, 6.149], [9.25, 0.005, 16.883], [4.037, 5.784, 5.637], [10.129, 0.573, 5.814], [2.283, 6.123, 12.357], [3.575, 5.255, 8.566], [0.416, 9.106, 7.238], [5.656, 9.499, 12.312], [7.108, 8.424, 6.818], [7.461, 6.984, 20.872], [5.492, 5.781, 6.451], [1.964, 9.177, 6.688], [6.631, 7.457, 10.74], [2.7, 9.57, 13.039], [1.657, 3.068, 8.454], [7.347, 8.009, 8.377], [1.667, 2.812, 11.613], [7.437, 4.502, 13.998], [6.373, 9.893, 6.658], [4.313, 7.412, 11.882], [3.287, 3.104, 11.83], [1.051, 5.447, 13.134], [0.985, 2.749, 5.44], [1.237, 5.369, 5.566], [7.742, 2.112, 10.625], [6.233, 7.219, 6.185], [6.572, 4.59, 6.125], [0.334, 4.105, 6.137], [7.996, 1.04, 16.649], [2.414, 1.638, 18.753], [2.306, 8.248, 22.74], [0.544, 3.315, 24.555], [4.055, 7.134, 23.027], [5.801, 5.728, 22.541], [4.131, 1.586, 20.847], [6.972, 6.694, 16.478], [7.56, 0.508, 24.492], [2.174, 5.316, 16.575], [4.051, 3.319, 24.554], [0.55, 0.506, 24.498], [4.049, 1.883, 23.029], [5.012, 4.658, 14.889], [0.555, 7.132, 23.034], [3.933, 3.046, 19.08], [7.547, 3.317, 24.551], [4.25, 9.488, 20.026], [0.148, 0.892, 16.669], [0.566, 6.567, 20.77], [5.836, 2.236, 15.59], [9.298, 4.467, 24.128], [0.354, 9.478, 20.33], [4.048, 8.192, 18.243], [2.294, 0.471, 22.543], [5.788, 0.352, 20.294], [4.231, 9.119, 16.514], [7.443, 8.204, 19.118], [2.297, 4.466, 24.128], [0.627, 2.724, 18.957], [5.799, 2.999, 22.733], [9.281, 0.292, 20.37], [4.048, 5.758, 24.495], [0.545, 1.881, 23.026], [4.062, 8.566, 24.555], [7.863, 2.871, 15.12], [9.027, 6.964, 18.863], [5.8, 4.468, 24.122], [7.555, 8.567, 24.553], [5.806, 8.251, 22.732], [5.728, 5.629, 20.423], [2.002, 4.07, 19.484], [9.298, 5.727, 22.548], [2.488, 5.714, 20.487], [1.315, 1.314, 12.186], [9.308, 9.719, 24.124], [9.309, 8.249, 22.74], [3.906, 6.503, 16.633], [7.507, 1.627, 20.798], [4.094, 6.89, 20.975], [0.56, 8.564, 24.561], [4.304, 0.408, 14.735], [5.555, 5.268, 16.824], [9.158, 5.697, 20.436], [7.551, 1.883, 23.022], [5.808, 9.716, 24.124], [7.545, 9.607, 20.535], [4.13, 4.363, 20.644], [5.803, 0.474, 22.541], [7.546, 5.76, 24.5], [7.555, 7.134, 23.028], [4.052, 0.508, 24.497], [2.296, 2.995, 22.743], [9.304, 0.474, 22.537], [2.292, 5.723, 22.545], [0.516, 1.643, 20.834], [9.09, 9.702, 18.377], [2.237, 9.246, 18.38], [6.115, 9.562, 18.367], [0.549, 5.756, 24.505], [2.307, 9.717, 24.129], [5.652, 4.39, 18.7], [9.298, 3.001, 22.735], [0.531, 7.962, 18.48], [4.406, 8.793, 14.154], [7.945, 7.686, 14.908], [1.977, 2.156, 15.035], [0.929, 3.448, 17.032], [3.669, 3.91, 17.184], [7.622, 3.06, 18.839], [9.36, 1.66, 18.877], [7.422, 3.938, 16.876], [4.012, 2.436, 14.44], [8.598, 8.514, 12.966], [6.436, 9.264, 15.003], [7.406, 0.538, 12.078], [2.335, 0.042, 20.268], [9.738, 4.183, 19.322], [9.23, 9.177, 15.951], [5.792, 0.261, 16.524], [6.082, 6.821, 13.821], [5.736, 6.996, 18.844], [7.468, 4.488, 20.523], [5.589, 1.684, 18.7], [1.571, 5.275, 14.667], [7.94, 1.308, 13.82], [9.826, 2.861, 15.095]]}, "structure_after_r2SCAN": {"cell_angstrom": [10.5, 10.5, 30.0], "elements": "Si O Si O O O O O O Si O O Si O O O Si O O O Si O O O Si O O O O O Si O Si Si Si Si Si Si O O O O O Si Si O O O Si O O Si O Si Si O O Si O Si O O O O Si O O O O O Si O O O O Hf O O O O Hf O O Hf O Hf Hf O O O O O Hf O Hf O Hf O Hf Hf Hf O Hf O Hf O Hf O Hf O O Hf O O Hf O Hf O O O O O O Hf Hf Hf Hf O O O O Hf O O O O O O O O O Hf O O Ce Ce Ce O O O Ce O O Ce O O Ce Ce O O Ce O O O O O O O", "tags": "110101100111101110000000111110101111000111001001001010011001101110010001122221121222121211112112111212122211222112112211121112211222222211112212111111111111111111111111", "positions_angstrom": [[0.505, 2.462, 15.772], [0.546, 6.752, 16.844], [9.562, 9.841, 6.727], [0.792, 4.028, 12.419], [8.583, 8.67, 6.119], [2.446, 6.879, 18.622], [7.7, 9.808, 10.354], [3.155, 3.699, 8.282], [9.185, 4.072, 6.022], [5.941, 5.338, 13.578], [2.32, 10.353, 10.422], [10.308, 6.647, 12.81], [7.788, 8.26, 9.93], [2.905, 9.26, 8.014], [2.303, 7.796, 10.169], [5.447, 3.288, 9.995], [3.016, 9.155, 9.595], [1.441, 1.63, 7.718], [7.373, 2.01, 6.201], [2.531, 6.176, 7.732], [7.741, 3.559, 6.653], [5.068, 5.57, 8.012], [2.299, 7.861, 5.791], [6.284, 1.317, 8.473], [9.778, 8.031, 12.008], [1.298, 2.958, 10.022], [9.207, 7.652, 10.509], [5.273, 4.782, 12.201], [4.611, 9.072, 9.878], [8.574, 0.166, 7.744], [5.358, 8.432, 11.167], [7.752, 3.458, 8.309], [3.044, 6.715, 11.106], [6.823, 2.59, 9.365], [4.89, 3.349, 11.516], [1.622, 10.278, 11.907], [7.122, 0.737, 7.216], [2.515, 6.272, 6.114], [0.587, 4.054, 7.737], [0.333, 9.274, 11.871], [5.408, 2.169, 12.491], [3.509, 5.512, 10.144], [2.121, 0.061, 5.813], [1.067, 1.28, 6.149], [9.139, 0.195, 16.793], [4.037, 5.784, 5.637], [10.129, 0.573, 5.814], [2.24, 6.154, 12.333], [3.575, 5.255, 8.566], [0.416, 9.106, 7.238], [5.582, 9.548, 12.311], [7.108, 8.424, 6.818], [7.316, 7.162, 20.758], [5.492, 5.781, 6.451], [1.964, 9.177, 6.688], [6.594, 7.502, 10.754], [2.62, 9.638, 13.007], [1.657, 3.068, 8.454], [7.347, 8.009, 8.377], [1.615, 2.874, 11.596], [7.378, 4.642, 13.879], [6.373, 9.893, 6.658], [4.258, 7.456, 11.871], [3.234, 3.175, 11.81], [0.991, 5.513, 13.104], [0.985, 2.749, 5.44], [1.237, 5.369, 5.566], [7.68, 2.154, 10.64], [6.233, 7.219, 6.185], [6.572, 4.59, 6.125], [0.334, 4.105, 6.137], [7.896, 1.241, 16.568], [2.277, 1.816, 18.665], [2.158, 8.415, 22.618], [0.395, 3.482, 24.434], [3.907, 7.301, 22.905], [5.653, 5.895, 22.419], [4.0, 1.76, 20.728], [6.832, 6.896, 16.455], [7.411, 0.675, 24.37], [2.054, 5.476, 16.571], [3.903, 3.486, 24.432], [0.402, 0.673, 24.376], [3.901, 2.05, 22.907], [4.942, 4.819, 14.788], [0.407, 7.299, 22.912], [3.809, 3.214, 18.974], [7.399, 3.484, 24.429], [4.129, 9.661, 19.918], [0.04, 1.067, 16.581], [0.422, 6.749, 20.639], [5.734, 2.417, 15.507], [9.15, 4.634, 24.007], [0.212, 9.664, 20.197], [3.898, 8.352, 18.136], [2.146, 0.638, 22.422], [5.657, 0.524, 20.173], [4.112, 9.265, 16.405], [7.288, 8.365, 19.01], [2.149, 4.633, 24.007], [0.491, 2.902, 18.863], [5.651, 3.166, 22.612], [9.139, 0.468, 20.253], [3.9, 5.925, 24.373], [0.397, 2.048, 22.905], [3.914, 8.734, 24.433], [7.766, 3.02, 15.012], [8.882, 7.147, 18.746], [5.652, 4.635, 24.001], [7.407, 8.734, 24.431], [5.658, 8.418, 22.61], [5.585, 5.796, 20.313], [1.876, 4.284, 19.293], [9.15, 5.894, 22.426], [2.339, 5.892, 20.366], [1.267, 1.374, 12.161], [9.16, 9.886, 24.002], [9.161, 8.416, 22.618], [3.792, 6.656, 16.522], [7.367, 1.804, 20.669], [3.933, 7.064, 20.846], [0.412, 8.731, 24.439], [4.244, 0.559, 14.649], [5.451, 5.422, 16.723], [9.018, 5.875, 20.317], [7.402, 2.05, 22.901], [5.66, 9.883, 24.002], [7.41, 9.779, 20.429], [3.975, 4.536, 20.535], [5.655, 0.642, 22.419], [7.398, 5.927, 24.379], [7.407, 7.301, 22.906], [3.904, 0.675, 24.375], [2.148, 3.162, 22.622], [9.156, 0.641, 22.415], [2.144, 5.89, 22.423], [0.379, 1.823, 20.72], [8.952, 9.886, 18.272], [2.117, 9.408, 18.289], [5.994, 9.75, 18.263], [0.401, 5.923, 24.384], [2.159, 9.884, 24.007], [5.522, 4.561, 18.604], [9.149, 3.168, 22.613], [0.371, 8.154, 18.35], [4.306, 8.886, 14.147], [7.876, 7.817, 14.857], [1.871, 2.268, 14.942], [0.824, 3.599, 16.934], [3.578, 4.051, 17.06], [7.485, 3.227, 18.727], [9.232, 1.835, 18.764], [7.284, 4.117, 16.76], [3.917, 2.591, 14.353], [8.57, 8.616, 12.922], [6.36, 9.397, 14.956], [7.326, 0.58, 12.07], [2.205, 0.214, 20.163], [9.612, 4.36, 19.225], [9.136, 9.369, 15.862], [5.727, 0.432, 16.412], [6.045, 6.946, 13.737], [5.58, 7.183, 18.764], [7.333, 4.672, 20.401], [5.458, 1.857, 18.577], [1.497, 5.361, 14.643], [7.858, 1.426, 13.81], [9.732, 3.055, 15.005]]}, "run_times": ["melt and quench of 2 cells with the learned potential PET-MAD, 64 runs (168 atoms): 2,114 to 5,692 s each on 4 vCPUs (AMD EPYC, Intel Xeon).", "r²SCAN relaxation, 128 runs (168 atoms): 595 to 18,327 s each on 16 vCPUs (AMD EPYC, Intel Xeon).", "HSE06 single point, 4 runs (168 atoms): 548 to 1,435 s each on 16 vCPUs (AMD EPYC, Intel Xeon)."]}